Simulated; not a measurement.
{"formula": "Li4Y3BiSe8", "space_group": "R-3m", "property": "lattice thermal conductivity", "of": {"temperature_K": 600}, "method": {"name": "the phonons' Boltzmann equation with three-phonon, four-phonon and isotope scattering, and wave-like tunnelling between branches, on forces from r²SCAN", "program": "The DFT code, phono3py 4.13 and FourPhonon 1.3, with our own scripts for the force constants", "known_error": "In our tests near 300 K, some in PBEsol, crystals that were too anharmonic for this method or had imaginary modes came out at 0.3 to 4 times the measured value."}, "notes": ["The crystal is taken as perfectly ordered, and any mixing of its elements on one kind of site, as in a solid solution, would usually lower the conductivity, and greatly if their masses differ widely.", "An element's sites are numbered in the order in which the structure lists them.", "Wavevectors q are in the reciprocal axes of the conventional cell.", "The vibrations are calculated without spin–orbit coupling, which can shift them with such heavy atoms.", "The remaining notes are on the crystal's structure and ground state.", "Without spin–orbit coupling, the gap in r²SCAN of a compound of Pb, Bi or Po can be far wider than the real one, as it is in PbTe and Bi₂Te₃.", "With spin–orbit coupling a gap in r²SCAN is usually too narrow, so it needn't be nearer the real one than the gap without."], "caution": "Some of these results are doubtful; see the notes after them.", "structure": {"cell": {"a": 8.167, "c": 19.551}, "sites": [["Li", "3a", 0, 0, 0], ["Li", "9e", 0.5, 0, 0], ["Y", "9d", 0.5, 0, 0.5], ["Bi", "3b", 0, 0, 0.5], ["Se", "6c", 0, 0, 0.25], ["Se", "18h", 0.1641, 0.8359, 0.0817]], "relaxed_in": "r²SCAN", "starting_structure": "a calculated one from the Alexandria database"}, "values": {"conductivity_W_per_m_K": null}, "ground_state": {"method": "r²SCAN", "program": "dft", "energy_above_hull_meV_per_atom": 4, "magnetic_order": "none"}, "notes_on_the_results": {"notes": ["The conductivity isn't settled, since at 600 K the calculated widths of its phonons are on average 48.1% of their frequencies, counting none as over 100%, and we trust this perturbation theory only up to 8%. Without four-phonon scattering, whose calculated rates are unsure once they are so high, the mean width would be 9.6%. The fitted force constants give no imaginary phonon.", "The solution itself came to 0.54 W/(m K), as a mean over directions. That and the figures below may be far off, and count as no values. In our tests, crystals that were too anharmonic mostly came out at 0.4 to 0.9 times their measured conductivities, but CuI at 4 times. The force constants were fitted to the forces in 84 randomly displaced supercells, with Born charges found by perturbation theory with r²SCAN.", "By direction, the solution came to 0.59 W/(m K) in the plane of a and b, and 0.43 along c.", "The heat capacity is 1.74 MJ/(m³ K). In displacements as large as classical thermal motion's, the cubic forces are 28% of the harmonic ones. The strongest bonds set that figure, which says little of a loosely held atom. Over all the modes, most of which carry little heat, the phonons' widths are on average 48.1% of their frequencies, and would be 9.6% without four-phonon scattering. Four-phonon collisions make 26% of the scattering of those that carry the heat.", "Half of the heat is carried by phonons below 36 cm⁻¹, and nine tenths below 89, in a spectrum that reaches 306. Half is carried by free paths of over 4.2 nm, in modes that hold 0.64% of the heat capacity. Half is carried by phonons that are faster than 2.2 km/s, and half by those that live longer than 2.0 ps. These medians follow whichever modes still carry the heat, so more scattering can raise them.", "By frequency, in steps of 20 cm⁻¹ from zero, the shares of the heat are 7, 48, 25, 7, 4, 2, 1, 0, 0 and 1%, with 5% above 200. By branch, counted from the lowest at each wavevector, the first 6 carry 17, 35, 23, 5, 1 and 1%, and the other 42 together 17%.", "These are the 8 modes with the largest shares of the heat on this mesh of 441 wavevectors, each with its number of equivalent wavevectors, its frequency, speed and lifetime, and their joint share: branch 3 at q = (1/7, 0, 0), ×6, 29 cm⁻¹, 4.1 km/s, 4.1 ps, 8.0%; branch 2 at q = (0, 1/7, 1/3), ×6, 21 cm⁻¹, 2.3 km/s, 14 ps, 7.0%; branch 1 at q = (0, 1/7, 1/3), ×6, 20 cm⁻¹, 2.2 km/s, 13 ps, 6.1%; branch 2 at q = (1/7, 0, 0), ×6, 17 cm⁻¹, 2.5 km/s, 5.1 ps, 3.6%; branch 3 at q = (1/7, 0, 1/3), ×6, 33 cm⁻¹, 3.7 km/s, 2.4 ps, 3.1%; branch 2 at q = (1/7, 0, 2/3), ×6, 30 cm⁻¹, 2.2 km/s, 7.9 ps, 2.8%; branch 3 at q = (0, 0, 1/3), ×2, 20 cm⁻¹, 3.5 km/s, 6.2 ps, 2.5%; branch 3 at q = (1/7, 1/7, 0), ×6, 48 cm⁻¹, 3.6 km/s, 2.0 ps, 2.1%. The modes nearest Γ also stand for the longer waves that the mesh misses, so their shares, and those of the lowest frequencies, depend on the mesh. The four-phonon rates are sampled at random, so the lifetime and share of a mode that is scattered mostly that way can be far off.", "It would be 24% higher without four-phonon scattering, the same with one isotope of each element, and the same by relaxation times. Tunnelling between modes gives 54% of it, or 0.29 W/(m K), which is left out of the shares of the heat above. Our own correction for the longest sound waves, which phono3py's mesh samples poorly, gives 7% of the conductivity. In grains of 100 nm, whose walls scatter every phonon, it is 0.52 W/(m K), or 96% as much. That includes 0.29 W/(m K) of tunnelling, which was calculated again with the walls' scattering added to the modes' widths. Of the heat in those grains, tunnelling aside, half is carried below 38 cm⁻¹ and nine tenths below 100, and the lowest three branches carry 73%. With tunnelling, the conductivity within such a grain is 0.57 W/(m K) along a, 0.57 along b and 0.41 along c. Tunnelling isn't calculated again for the mean values without four-phonon scattering and with one isotope of each element, but is held at 0.29 W/(m K).", "By the fitted force constants, the lowest optical mode at Γ is 47 cm⁻¹, moving the atoms mostly along c, with 61% of its kinetic energy on Bi, 22% on Se (12% on Se2) and 15% on Y; and the lowest mode of the waves that double the cell, at q = (0, 0, 3/2), is 32 cm⁻¹, moving the atoms mostly perpendicular to c, with 52% of its kinetic energy on Se (39% on Se2 and 13% on Se1), 28% on Y and 21% on Bi. Under 40 cm⁻¹ the fit can be off by tens of cm⁻¹, and can hide a weak instability. A mode can be low because its atoms are heavy, so these shares needn't show which atom is held most loosely.", "At 600 K its phonons are strongly damped. Heat then also shifts their frequencies, which is left out, and can change the value by a third or more. This cell is nearly made up of copies of a smaller one, whose branches it folds together, so tunnelling's share isn't settled. In our test, on structures that a learned potential relaxed and with its forces, practically pure MgO, Si and AlN in cells of 16 to 64 atoms got 11 to 25% less conductivity than in their own cells, and up to 22% of it counted as tunnelling, against under 1%.", "A separate calculation of its harmonic spectrum, by frozen waves, found no imaginary mode at its own wavevectors."]}, "run_times": {"this_property": ["Drawing of randomly displaced supercells: 2 s on 4 vCPUs (AMD EPYC).", "r²SCAN single point, 78 runs: from 7 s (48 atoms, 2×2×2 k-mesh) to 68 s (64 atoms, 2×2×2 k-mesh) on 16 vCPUs, summing to 26 min.", "r²SCAN single point, 10 runs (48 atoms, 4 k-points): 30 to 70 s each on 4 vCPUs (Intel Xeon), summing to 7.1 min.", "r²SCAN DFPT permittivity and Born charges with their ground state (16 atoms, 50 k-points, further k-points of its own for the field's response): 27 s on 16 vCPUs (Intel Xeon).", "phono3py and FourPhonon, phonon Boltzmann transport with three-phonon scattering and randomly sampled four-phonon processes, after a fit of force constants to given forces (16 atoms, 441 three-phonon q-points): 3.7 min on 16 vCPUs (AMD EPYC).", "Together these used 8.5 vCPU-hours."]}}